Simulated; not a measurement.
{"formula": "CdSe", "space_group": "F-43m", "property": "surface energy and band edges", "of": {"face": "(2 1 1)", "terminations": ["half a plane of CdSe, with CdSe at 1.25 Å beneath it as cut", "half a plane of CdSe, with CdSe at 1.25 Å beneath it as cut"]}, "method": {"name": "r²SCAN+rVV10 on a slab", "program": "dft"}, "notes": ["The cut leaves half of one plane on each side, and a face that ends in a whole plane can have very different values.", "The cut breaks 8.8 Cd–Se (2.64 Å) bonds per nm², for the two new faces together.", "The slab's two sides end in the same planes, but their atoms may lie differently, so its energy and stress are their means, and any pair of numbers has one for each.", "The slab is bare and stoichiometric. A learned potential (PET-OMat) chose its cut."], "caution": "Some of these results are doubtful; see the notes after them.", "structure": {"cell": {"a": 6.102}, "sites": [["Cd", "4a", 0, 0, 0], ["Se", "4c", 0.25, 0.25, 0.25]], "relaxed_in": "r²SCAN+rVV10", "starting_structure": "a calculated one from the Materials Project", "slab": {"atoms": 72, "thickness_A": 22.4, "surface_cell": {"a": 8.63, "b": 10.57, "gamma": 90.0}}}, "values": {"mean_surface_energy_J_per_m2": null, "ionisation_energy_eV": null, "electron_affinity_eV": null}, "ground_state": {"method": "r²SCAN+rVV10", "program": "dft", "energy_above_hull_meV_per_atom": 0, "magnetic_order": "none"}, "notes_on_the_results": {"notes": ["As cut, the slab has an electric field inside, from a polar cut or from charge that passes between its sides, and it wasn't relaxed. Another termination of this face needn't have one. Such a field tilts a slab's levels, and makes its energy depend on its thickness. So its figures are unreliable, and none is given as a value.", "The remaining notes are on the crystal's structure and ground state.", "At its size, the gap in r²SCAN+rVV10 is typically 20 to 40% too narrow, by our tests, and can be under half the real one."], "on_the_method": {"known_error": "None applies, since it gives no value."}}, "run_times": {"this_property": ["The learned potential PET-OMat, screening and relaxations of candidate slabs, 4 runs (at most 128 atoms): from 20 s (1 face) to 1.7 min (7 faces) on 16 vCPUs (AMD EPYC), summing to 4.2 min.", "r²SCAN+rVV10 relaxation in a fixed cell, 4 runs (cell with vacuum): from 38 s (14 atoms, 12 k-points, 4 steps) to 2.0 min (20 atoms, 12 k-points, 5 steps) on 16 vCPUs, summing to 4.8 min.", "r²SCAN+rVV10 single point, 10 runs: from 5 s (2 atoms, 240 k-points) to 2.7 min (20 atoms, 20 k-points, cell with vacuum) on 4 vCPUs, summing to 7.2 min.", "r²SCAN+rVV10 single point, 9 runs: from 26 s (2 atoms, 3,666 k-points) to 8.2 min (30 atoms, 78 k-points, cell with vacuum) on 16 vCPUs, summing to 22 min.", "r²SCAN+rVV10 single point (72 atoms, 42 k-points, cell with vacuum): 8.1 min on 32 vCPUs (AMD EPYC).", "r²SCAN+rVV10 single point with band energies, 2 runs (cell with vacuum): 61 s (28 atoms, 16 k-points, bands at 16 k-points) and 62 s (20 atoms, 20 k-points, bands at 26 k-points) on 16 vCPUs (AMD EPYC).", "r²SCAN+rVV10 single point with band energies, 2 runs (2 atoms, bands at 1 k-point): 2 s (7×7×7 k-mesh) and 2 s (5×5×5 k-mesh) on 4 vCPUs.", "HSE06 single point with band energies (2 atoms, 7×7×7 k-mesh, bands at 1 k-point): 20 s on 16 vCPUs (Intel Xeon).", "HSE06 single point, 2 runs (cell with vacuum): 2.0 min (14 atoms, 6 k-points) and 2.4 min (20 atoms, 4 k-points) on 16 vCPUs (AMD EPYC).", "Together these used 15 vCPU-hours.", "These runs were for 5 cuts of its faces together."]}}